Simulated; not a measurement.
{"formula": "Zr2RuZn3", "space_group": "R-3m", "property": "Mössbauer parameters", "of": {"nucleus": "99Ru"}, "method": {"name": "r²SCAN", "program": "dft", "known_error": "In our tests its isomer shifts missed 11 measured ones by 0.06 mm/s on average, of a range of 1.9."}, "notes": ["The parameters are for atoms at rest. Velocities are for the γ ray of 89.4 keV. The coupling is eQVzz, for the excited level's tabulated quadrupole moment Q of +231 mb (Stone, IAEA, INDC(NDS)-0833, 2021).", "The hyperfine field rests on the calculated magnetic order, leaves out its orbital and dipolar parts, which can be as large, and isn't given as a value. In our tests on two oxides, with parallel spins, it was 0.9 and 2.9 times the measured one.", "The isomer shift is against Ru metal, from the density at the nucleus by a straight line that is fitted to the measured shifts of 11 sites. Four of those are complex ions, which we calculated in salts of our own choice. We haven't compared this nucleus's calculated couplings with measured ones.", "The gradients are those of the magnetic state, whose order, uneven filling of the orbitals or slight distortion can give a site a gradient or an asymmetry that the structure's symmetry forbids."], "caution": "The crystal's structure or ground state is in some doubt; see the notes after the results.", "structure": {"cell": {"a": 5.124, "c": 12.921}, "sites": [["Zr", "6c", 0, 0, 0.3734], ["Ru", "3a", 0, 0, 0], ["Zn", "9d", 0.5, 0, 0.5]], "relaxed_in": "r²SCAN", "starting_structure": "a calculated one from the Alexandria database"}, "values": {"sites": {"Ru": {"isomer_shift_mm_per_s": -0.21, "quadrupole_coupling_mm_per_s": 0.36, "Vzz_1e21_V_per_m2": 4.59, "asymmetry": 0, "Vzz_axis": "along c", "contact_hyperfine_field_T": null}}}, "ground_state": {"method": "r²SCAN", "program": "dft", "energy_above_hull_meV_per_atom": 85, "magnetic_order": "ferrimagnetic"}, "notes_on_the_results": {"notes": ["At Ru the calculation gives a contact hyperfine field of +1.4 T, counted as positive along the crystal's net spin moment.", "By Löwdin's projections, Ru's d orbitals hold 7.64 electrons, and dxy + dx²−y² − (dxz + dyz)/2 − dz² is +0.02, with z along the axis of Vzz. These counts move charge from anions to cations, so they compare only between sites with like neighbours, and to about 0.03 electron. A positive imbalance makes Vzz more positive, but uneven p orbitals, which aren't counted, often outweigh it.", "The remaining notes are on the crystal's structure and ground state.", "DFT often gives a metal weak moments that the real one lacks, so this one's may not be real."]}, "run_times": {"this_property": ["r²SCAN single point with electric field gradients, 2 runs (6 atoms, spin-polarised): 33 s (2,000 k-points) and 43 s (16×16×16 k-mesh) on 16 vCPUs (AMD EPYC).", "r²SCAN single point (6 atoms, 1,024 k-points, spin-polarised): 65 s on 4 vCPUs (AMD EPYC).", "Together these used 25 vCPU-minutes."]}}